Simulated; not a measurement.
{"formula": "Tl2CeP2S7", "space_group": "P2_1/c", "property": "the f ion's valence, multiplet and levels, and the gap that they leave", "method": {"name": "the Hubbard-I limit, starting from the crystal as relaxed in r²SCAN+rVV10", "program": "Elk 10.2.4; Quantum ESPRESSO 7.5 for the free ion's tabulated level and orbital", "run_in": "PBEsol", "as_run": ["Hubbard-I limit, from all-electron PBEsol without spin in Elk, with Ce's 4f electrons held in its core. The model omits their mixing with the bands, and their crystal field. The count is changed on every Ce at once, so a dilute one's levels may differ."], "by_quantity": ["band gap: PBEsol with Hubbard-I f levels; probably, if the other bands' is wider than in PBEsol", "effective moment of the f ion: the free ion's multiplets, at 300 K", "position of the lowest empty 4f level, valence of the f ion: Hubbard-I limit"], "in_general": "All-electron PBEsol holds the f electrons in the core. Half an electron more or fewer gives the energy to gain or lose one. The free ion's multiplets are added, scaled to the lanthanides' measured spectra and ionisation energies (NIST). Mixing, crystal field and relaxation are left out. The loss energy is within 0.4 eV of EuO's and Ce₂O₃'s measured gaps, the gain energy 1 eV under Eu₂O₃'s (arXiv:1203.6771, cond-mat/0503667). Elk gives the crystal's levels, Quantum ESPRESSO the free ion's level and orbital, and TRIQS its multiplets. Our own scripts integrate the orbital's repulsion, add these up and choose the valence.", "caveats": ["PBEsol puts the filled bands too high.", "The f level, and any gap that it sets, moves by about 0.3 eV with the size of the sphere in which the f electrons are held."]}, "notes": ["Hubbard-I limit, from all-electron PBEsol without spin in Elk, with Ce's 4f electrons held in its core. The model omits their mixing with the bands, and their crystal field. The count is changed on every Ce at once, so a dilute one's levels may differ."], "values": {"f_ion's_valence_in_the_Hubbard-I_limit": 3, "energy_to_lift_an_f_electron_into_the_empty_bands_in_the_Hubbard-I_limit_in_eV": 3.3, "energy_to_bring_an_electron_from_the_filled_bands_into_the_f_shell_in_the_Hubbard-I_limit_in_eV": 4.9, "gap_in_the_Hubbard-I_limit_where_it_is_zero_or_a_4f_level_sets_it_in_eV": "3.3 (probably, if the other bands' is wider than in PBEsol)", "PBEsol_gap_of_the_bands_other_than_f_at_the_valence_in_the_Hubbard-I_limit_in_eV": 2.1, "free_f_ion's_effective_moment_at_300_K_in_μB": 2.6}, "structure": {"cell": {"a": 9.219, "b": 6.714, "c": 20.46, "beta": 107.95}, "sites": [["Tl", "4e", 0.1782, 0.0152, 0.3145], ["Tl", "4e", 0.2465, 0.5153, 0.4907], ["Ce", "4e", 0.3373, 0.0277, 0.6514], ["P", "4e", 0.034, 0.0074, 0.453], ["P", "4e", 0.4312, 0.5121, 0.334], ["S", "4e", 0.0494, 0.2445, 0.6005], ["S", "4e", 0.0734, 0.7484, 0.0997], ["S", "4e", 0.2178, 0.0003, 0.7661], ["S", "4e", 0.2622, 0.0229, 0.4885], ["S", "4e", 0.4111, 0.0577, 0.2175], ["S", "4e", 0.4486, 0.7458, 0.3994], ["S", "4e", 0.4758, 0.2376, 0.8935]], "relaxed_in": "r²SCAN+rVV10", "starting_structure": "a measured one from the Crystallography Open Database"}, "notes_on_the_results": {"notes": ["Ce is trivalent here, with one 4f electron. For each Ce, it would cost 3.3 eV to lift one into the empty bands and 4.9 eV to bring one in from the filled bands.", "With trivalent Ce, the other bands have a gap of 2.1 eV, which PBEsol usually makes 1 to 2 eV too small. PBEsol puts the filled bands too high. With Eu³⁺ filling the cells of 15 hosts, the cost of gaining an electron came out 0.2 to 2 eV under the peak of its charge-transfer absorption in them (Dorenbos, J. Mater. Chem. C 11, 8129, 2023), and least so beside Ti, V or S. Since the other bands' true gap is wider, the smallest is probably that from 4f to the empty bands, here 3.3 eV.", "The cost of lifting an electron can lie well above the absorption edge where the empty bands are another cation's, and in some compounds of Ce and Pr.", "Before rounding, the two costs add up to 8.1 eV. Of that, 2.1 eV is the bands' gap, and −0.7 eV comes from Hund's rules and spin–orbit coupling. The other 6.8 eV is mostly the screened repulsion U between evenly spread 4f electrons, and partly the Fermi level's shift as the other bands fill or empty.", "The free ion's ground multiplet is ²F5/2, with g = 0.86 and a saturated moment of 2.1 μB, and the next lies 275 meV higher. Its effective moment at 300 K is 2.6 μB.", "Leaving the ion in an excited multiplet gives further strong peaks, which cost up to 2.2 eV more in inverse photoemission."], "on_the_method": {"caveats": ["Since the other bands' true gap is wider, the smallest is probably that from 4f to the empty bands, here 3.3 eV."]}}, "run_times": {"this_calculation": ["Elk, PBEsol all-electron ground state with f electrons in the core, 3 runs (48 atoms): 82 to 92 min each on 16 vCPUs, summing to 4.4 h."]}}